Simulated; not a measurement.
{"formula": "Sc2ZrInN", "space_group": "P4/mmm", "property": "optical response and colour of a metal", "method": {"name": "r²SCAN", "program": "dft", "known_error": "In our tests on 21 metals, its reflectance near 633 nm missed the measured one by 4 percentage points in the median, but by 19 to 28 in copper, TiN and AuAl₂, and in an earlier test by 38 in VN."}, "notes": ["The spectrum is that of independent particles, without local fields or spin–orbit coupling. The free electrons' damping isn't calculated, but taken as 0.1 eV. The transitions between bands are smeared by 0.1 eV, and their lifetimes, which would smooth peaks and dips, are left out.", "A reflectance is a flat surface's at normal incidence, and the colour is that of its mirror reflection in daylight. They and ε are means over polarisations. The film is free-standing and has that mean ε, and the sunlight is AM1.5G. The sphere is far smaller than the wavelength, and a value for a range is a mean over photon energy.", "The lowest plasmon is taken as the first energy at which ε₁ rises through zero with an ε₂ under 2, or under 5 if that zero is sharp. The strongest peak of energy loss can lie far higher. Over 8 eV ε₁ often grazes zero, so the plasmon can be many eV wide, and another zero could have counted. Its energy hasn't been tested against measurement."], "values": {"unscreened_plasma_energy_of_free_electrons_eV": 3.61, "least_unscreened_plasma_energy_over_polarisations_eV": 3.44, "polarisation_of_plasmon_and_onset": "along c", "lowest_plasmon_eV": 8.21, "interband_onset_eV": null, "reflectance_percent": {"450 nm": 54, "550 nm": 52, "633 nm": 53, "650 nm": 52}, "permittivity_at_633_nm": {"ε1": 16, "ε2": 26}, "interband_ε2": {"0.5 eV": 5.5, "0.75 eV": 3.1, "1 eV": 12, "1.25 eV": 13, "1.5 eV": 11, "2 eV": 27, "3 eV": 15, "5 eV": 6.6}, "colour_CIELAB": {"L*": 78, "a*": 0, "b*": -1, "C*": 1}, "sunlight_absorbed_by_an_opaque_piece_percent": 52, "daylight_through_a_10_nm_film_percent": 18, "width_of_hyperbolic_range_eV": 0.0, "absorption_of_a_small_sphere_in_water_um2_per_um3": {"400 to 700 nm": 12, "700 to 1350 nm": 4.2}, "mean_interband_ε2_from_800_to_2500_nm": 9.2}, "structure": {"cell": {"a": 4.453, "c": 4.499}, "sites": [["Sc", "2e", 0, 0.5, 0.5], ["Zr", "1a", 0, 0, 0], ["In", "1c", 0.5, 0.5, 0], ["N", "1b", 0, 0, 0.5]], "relaxed_in": "r²SCAN", "starting_structure": "a calculated one from the Alexandria database"}, "ground_state": {"method": "r²SCAN", "program": "dft", "energy_above_hull_meV_per_atom": 32, "magnetic_order": "none"}, "notes_on_the_results": {"notes": ["The free electrons' plasma energy is 3.61 eV (3.4 across c and 3.9 along c). The plasmon is given for light polarised along c, where the crystal conducts best. That polarisation's ε₁ first rises through zero at 0.73 eV, but with an ε₂ of 6.2 that is too damped to count as a plasmon. The lowest zero that is sharp, or has little loss, is the plasmon at 8.21 eV.", "Up to 8 eV, the mean ε₂ of the transitions between bands has local peaks of 26 at 2.0 eV, 8.6 at 4.2 eV and 9.6 at 5.9 eV. For light polarised along c, the ε₂ of the transitions between bands is already over 1 at 0.3 eV, the lowest energy that is looked at, so no onset is given. But it falls under 1 higher up. Counting only energies below 5 eV, it stays there longest from 0.42 eV, and that stretch ends at 0.65 eV. A clear window, in which it stays under 1 just above the plasmon, is looked for only where the plasmon lies under 5 eV.", "Between 0.5 and 5 eV, a small sphere of it in water absorbs with its most prominent peak at 3.64 eV, where its cross-section for each volume is 53 μm² per μm³ and ε is −2.2 + 6.8i for the polarisation that absorbs most. The sphere's plasmon needs ε₁ near −3.5 and a small ε₂.", "From 2.34 eV to 2.73 eV, ε₁ is negative for one polarisation and positive for another, and that is the widest of several such stretches. But to count as hyperbolic it has to be larger in size than ε₂ in both, and no such range is 0.05 eV wide. Within that stretch it comes nearest at 2.44 eV, where ε is 4.4 + 22i across c and −2.7 + 21i along c."]}, "run_times": {"this_property": ["r²SCAN single point with independent-particle optics (5 atoms, 640 k-points, 320-point k-mesh for the optics, 69 bands, k·p interpolation between the k-points): 26 s on 4 vCPUs (AMD EPYC)."]}}